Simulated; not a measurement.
{"formula": "CrPd5Bi", "space_group": "P4/mmm", "property": "orbital make-up of the electronic states", "method": {"name": "r²SCAN, with Löwdin's projections of the states", "program": "our DFT code", "known_error": "In our tests on 61 crystals, our DFT code and VASP agreed within 0.05 eV on a centre and 1 point on a share nine times in ten, but another choice of orbitals often changes a share by 10 to 60% of itself, and typically moves a centre by 0.1 eV, or by 0.3 for an early metal's d and 0.7 for a metal's p."}, "notes": ["Our DFT code projects the states on free atoms' orbitals, made orthogonal by Löwdin's method, and our own script averages over energy, so counts and shares are approximate.", "A shell's centre is the mean energy of the middle 80% of its filled states, over all its element's atoms, and its marks are the means around their 10% and 90% points. Its count includes its share of the bonds, so a formally empty shell has one too.", "Energies are from the Fermi level, and states are counted down to −12 eV, or −17 for Cr 3d, Bi 6s and Bi 6p. A shell may have gaps between its marks, so its centre is a mean and needn't be a level. Weight in a distant band can pull a mark far out, and the centre too.", "Densities of states are of both spins, and are converged to about 5%, except beside narrow peaks and in dips. Those at the Fermi level are averaged over about 0.1 eV, so beside a steep edge they take in its tail.", "The rest of the states lies in shells that aren't named, such as most elements' outer s, or in no orbital, as between the atoms. Most metals' empty p shells aren't projected on, so their neighbours' counts and shares take in part of that weight.", "These states are calculated without spin–orbit coupling, which would split Bi 6p.", "The remaining notes are on the crystal's structure and ground state.", "r²SCAN puts the magnetic metals Cr, Fe and Co too low in energy beside many of their compounds, so one that has been made can seem unstable, most of all where that element is among its competing phases.", "r²SCAN can give a metal moments that are too large, or that the real one lacks, and can choose the wrong order."], "values": {"filled_shells": {"Cr 3d": {"electrons_per_atom": 4.8, "centre_eV": -1.66, "lower_mark_eV": -4.1, "upper_mark_eV": -0.2}, "Pd 4d": {"electrons_per_atom": 9.4, "centre_eV": -2.81, "lower_mark_eV": -4.6, "upper_mark_eV": -1.0}, "Bi 6s": {"electrons_per_atom": 1.7, "centre_eV": -11.45, "lower_mark_eV": -12.2, "upper_mark_eV": -4.9}, "Bi 6p": {"electrons_per_atom": 3.1, "centre_eV": -3.74, "lower_mark_eV": -5.5, "upper_mark_eV": -1.0}}, "states_at_the_fermi_level_per_eV_per_atom": 0.73, "mean_states_per_eV_per_atom_in_ranges_from_the_fermi_level": {"−1.5 to 0 eV": 1.11, "−0.3 to 0 eV": 0.91, "0 to 0.3 eV": 0.51, "0 to 1.5 eV": 0.4}, "shares_at_the_fermi_level_percent": {"Pd 4d": 46, "Cr 3d": 37, "Bi 6p": 7, "Bi 6s": 2, "the rest": 9}, "states_at_the_fermi_level_per_eV_per_atom_of_its_element": {"Cr 3d": 1.88, "Pd 4d": 0.47, "Bi 6s": 0.088, "Bi 6p": 0.33}}, "structure": {"cell": {"a": 3.945, "c": 7.752}, "sites": [["Cr", "1a", 0, 0, 0], ["Pd", "1c", 0.5, 0.5, 0], ["Pd", "4i", 0, 0.5, 0.2487], ["Bi", "1d", 0.5, 0.5, 0.5]], "relaxed_in": "r²SCAN", "starting_structure": "a calculated one from the Open Quantum Materials Database"}, "ground_state": {"method": "r²SCAN", "program": "our DFT code", "energy_above_hull_meV_per_atom": 27, "magnetic_order": "antiferromagnetic"}, "notes_on_the_results": {"notes": ["Within 1.5 eV of the Fermi level the density of states, per eV and atom and averaged over about 0.1 eV, is highest (1.63) at the lower end of that range. Within 1.5 eV of the Fermi level it is lowest (0.32) at +0.90 eV."]}, "run_times": {"this_property": ["Our DFT code, r²SCAN single point with density of states (14 atoms, 7×7×7 k-mesh, 13×13×13 k-mesh for the density of states, spin-polarised): 1.9 min on 16 vCPUs (AMD EPYC)."]}}